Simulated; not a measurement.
{"formula": "TiNi15Al4", "space_group": "P4/mmm", "property": "magnetocrystalline anisotropy and orbital moments", "method": {"name": "r²SCAN with spin–orbit coupling, in the projected form, by second variation, summed by tetrahedra, without the spins' canting", "program": "dft", "known_error": "On 20 ferromagnetic metals in our tests, given their measured structures and orders, it had the measured easy direction for 16 and the anisotropy constant within a factor of two for 10, but another order can reverse its sign. r²SCAN has no unique form for spins that can tilt. On 60 random magnets with small cells, in the DFT code but with smearing, older PAW data and coarser k-meshes, the spin–orbit part in its multicollinear form, which we trust less, differed from the projected form's by a median of 21%, and had the other sign for 6."}, "notes": ["These values belong to the calculated collinear order, which may well not be the real one, and another order would have others.", "The anisotropy is for 0 K, and includes the dipolar energy. We haven't tested the orbital moments against measurements.", "An element's sites are numbered as they come in the structure."], "caution": "Some of these results are doubtful; see the notes after them.", "values": {"anisotropy_constant_MJ_per_m3": 0.0043, "anisotropy_energy_meV_per_magnetic_atom": 0.0004, "easy_axis": "c", "direction_is_clear_of_the_k_point_error": false, "spin_magnetisation_T": 0.19, "orbital_moments_μB": {"spins along c": {"Ni1": 0.005, "Ni2": 0.022, "Ni3": 0.016, "Ni4": 0.019, "Ni5": 0.012, "Ni6": 0.021}, "spins along a": {"Ni1": 0.004, "Ni2": 0.02, "Ni3": 0.022, "Ni4": 0.022, "Ni5": 0.01, "Ni6": 0.019}}}, "structure": {"cell": {"a": 3.54, "c": 17.615}, "sites": [["Ti", "1a", 0, 0, 0], ["Ni", "1c", 0.5, 0.5, 0], ["Ni", "2e", 0, 0.5, 0.5], ["Ni", "2h", 0.5, 0.5, 0.2013], ["Ni", "2h", 0.5, 0.5, 0.4001], ["Ni", "4i", 0, 0.5, 0.1018], ["Ni", "4i", 0, 0.5, 0.3007], ["Al", "2g", 0, 0, 0.2019], ["Al", "2g", 0, 0, 0.4004]], "relaxed_in": "r²SCAN", "starting_structure": "a calculated one from the Materials Project"}, "ground_state": {"method": "r²SCAN", "program": "dft", "energy_above_hull_meV_per_atom": 0, "magnetic_order": "ferromagnetic", "kind_of_order_is_decided_in_this_method": false}, "notes_on_the_results": {"notes": ["Spin–orbit coupling is added to the collinear state by second variation. In r²SCAN the spin moments within atomic spheres are Ti −0.11, Ni1 0.09, Ni2 0.37, Ni3 0.32, Ni4 0.38, Ni5 0.20, Ni6 0.36, Al2 −0.03 μB.", "The easy axis comes out as c. Spins at right angles to it, along a, cost 0.0004 meV per magnetic atom more, so K = 0.0043 MJ/m³, to within about 0.0138 from the k-points and how they are summed. K is too near its error, so which direction is easier isn't settled.", "In meV per magnetic atom, the energy along a less that along c is made of +0.0009 from spin–orbit coupling in second variation with smearing, −0.0003 from removing the smearing and −0.0002 from the dipolar fields between the atoms (without a sample's shape). Half the change in each element's spin–orbit energy is Ti +0.0001, Ni +0.0007, Al −0.0001. That splits what two elements cause together equally between them, and would add up to the first part if second order were exact.", "Orbital moments are means over a site's atoms, projected on orthogonalised (Löwdin) atomic orbitals, in second variation, and positive where parallel to the atom's spin.", "The anisotropy field 2|K|/M would be 0.058 T and the hardness 0.39, but no field, magnetic hardness or energy product is given as a value, since K's sign isn't settled.", "The dipolar part is summed over the spin density of the run without spin–orbit coupling. It leaves out each atom's field on itself, taking an atom to be all the points that lie nearest to it.", "In its projected form, r²SCAN sees the spin density only along the direction that is being tested, so a tilt of the spins away from that direction has no exchange field. Symmetry lets the spins cant when they lie along some of these directions. The projected form leaves out the energy of that canting, which can exceed the whole anisotropy, and reverse its sign.", "The finest k-mesh has 2,904 points. The directions' energies are summed on it by tetrahedra, which have no smearing but converge more slowly with the k-mesh. The density, the spin and orbital moments and the elements' shares have a Gaussian smearing of 0.1 eV. The PAW data and the cutoff, of 528 eV, are the defaults of the DFT code.", "The remaining notes are on the crystal's structure and ground state.", "The magnetic order is undecided, since the lowest states are too close to rank with confidence. DFT often gives a metal weak moments that the real one lacks, so this one's may not be real."]}, "run_times": {"this_property": ["r²SCAN single point (20 atoms, 363 k-points, spin-polarised): 26 s on 8 vCPUs (Intel Xeon).", "NumPy and SciPy, dipolar sum over the spin density: 6 s on 8 vCPUs (Intel Xeon).", "r²SCAN single point with force-theorem magnetic anisotropy, continued from the converged state (20 atoms, 363 k-points, 2,904-point k-mesh for the non-self-consistent bands, spin-polarised): 5.7 min on 8 vCPUs (Intel Xeon).", "Together these used 50 vCPU-minutes."]}}